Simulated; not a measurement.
{"formula": "Ba5Re3O15Cl", "space_group": "P6_3cm", "property": "self-trapping of a carrier as a small polaron", "of": {"carrier": "hole"}, "method": {"name": "r²SCAN supercell at one k-point, searched from several distortions in PBEsol, with the carrier's self-interaction avoided by taking its energy from an orbital of the distorted, neutral cell and its forces from a run with a twentieth of it, and corrected for the cell's size", "program": "VASP 6.6.1, with our DFT code for the permittivities, and pydefect 0.10.1 for the correction", "known_error": "In 34 cases in oxides and halides, of which only three were free holes, it agreed with measurement on whether a carrier traps itself."}, "notes": ["The values leave out spin–orbit coupling.", "The remaining notes are on the crystal's structure and ground state.", "The gap in r²SCAN is typically 20 to 30% too narrow, by our tests."], "structure": {"cell": {"a": 10.963, "c": 7.811}, "sites": [["Ba", "4b", "1/3", "2/3", 0], ["Ba", "6c", 0.2632, 0, 0.2396], ["Re", "6c", 0.3916, 0, 0.7946], ["O", "6c", 0.2965, 0, 0.6165], ["O", "12d", 0.1304, 0.5527, 0.2551], ["O", "12d", 0.1316, 0.3897, 0.9353], ["Cl", "2a", 0, 0, 0.4565]], "relaxed_in": "r²SCAN", "starting_structure": "a calculated one from the Materials Project"}, "values": {"trapping_energy_eV": null}, "ground_state": {"method": "r²SCAN", "program": "our DFT code", "energy_above_hull_meV_per_atom": 0, "magnetic_order": "none"}, "notes_on_the_results": {"notes": ["The supercell has 96 atoms, and its images lie 11.0 Å apart. In that cell, at one mean-value k-point, away from Γ, VASP relaxed six starting distortions with PBEsol, and then with r²SCAN the three lowest that stayed localised. In r²SCAN, at that k-point, the undistorted cell's highest filled orbital is 97% on O, counting only what lies within spheres about the atoms. The hole's level is the energy of the highest filled orbital of the distorted, neutral cell.", "Self-trapping energy: not settled, since not every starting structure's relaxation finished, and one that didn't might have led to the lowest state. Another starting structure left the hole on a pair of O that were 2.51 Å apart, where it gains 0.99 eV over a free one at the valence-band top, so by this method the trapping energy is at least that.", "In that state its level lies 2.62 eV above the valence-band top. These numbers, and the structure below, are only for information and may be wrong.", "The carrier is shared by two O, which close from 2.51 to 2.18 Å and hold 56% and 34% of its orbital. Farther out, one O at 2.82 Å moves most, by 0.46 Å.", "These energies already include pydefect's correction for the cell's small size, mostly for the ions' polarisation beyond it. It lowers the hole's energy by 0.29 eV and deepens its level by 0.58 eV, but those parts depend on the supercell. The correction uses a high-frequency permittivity of 3.4 to 3.7 by axis, and a static permittivity of 10.9 to 12.0 by axis."]}, "run_times": {"this_property": ["Our DFT code, r²SCAN single point (48 atoms, 3×3×3 k-mesh): 29 s on 4 vCPUs (AMD EPYC 9R45).", "Our DFT code, r²SCAN DFPT Γ-point phonons, permittivity and Born charges with their ground state (48 atoms, 3×3×3 k-mesh, further k-points of its own for the field's response): 11 s on one H100 GPU.", "pydefect, finite-size charge corrections, 8 runs: 3 to 6 s each on 4 vCPUs (AMD EPYC), summing to 34 s."]}}